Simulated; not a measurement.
{"formula": "Pb2In3PaTe6", "space_group": "C2/m", "property": "effective masses", "method": {"name": "r²SCAN+rVV10 without spin–orbit coupling or phonons, as the bare bands' conductivity masses, averaged over each edge's carriers at 300 K", "program": "The DFT code and BoltzTraP2 26.3.1"}, "notes": ["A carrier's mass is the harmonic mean over directions.", "The distance to the next band is the least at one k-point, among the states within 0.1 eV of the edge.", "A density-of-states mass gives the effective density of states at 300 K, and can lie under the conductivity mass where a band isn't parabolic.", "Values are capped at 50 mₑ. A heavier mass is only rough, and the interpolation's noise can make it far too light.", "In reality an actinide's 5f bands are much changed by spin–orbit coupling and by correlation, which are left out, so the figures for any edge that is made of them are only a rough guide.", "Coordinates of k are in the reciprocal axes of the conventional cell.", "The remaining notes are on the crystal's structure and ground state.", "Few compounds of Pa have been made, so a missing competing phase is likelier than usual.", "Without spin–orbit coupling, the gap in r²SCAN+rVV10 of a compound of Pb, Bi or Po can be far wider than the real one, as it is in PbTe and Bi₂Te₃.", "With spin–orbit coupling a gap in r²SCAN+rVV10 is usually too narrow, so it needn't be nearer the real one than the gap without."], "caution": "Some of these results are doubtful; see the notes after them.", "structure": {"cell": {"a": 7.867, "b": 13.494, "c": 8.167, "beta": 108.29}, "sites": [["Pb", "4g", 0, 0.1661, 0], ["In", "2c", 0, 0, 0.5], ["In", "4h", 0, 0.3304, 0.5], ["Pa", "2b", 0, 0.5, 0], ["Te", "4i", 0.2703, 0, 0.2388], ["Te", "8j", 0.2314, 0.3444, 0.2297]], "relaxed_in": "r²SCAN+rVV10", "starting_structure": "a calculated one from the Alexandria database"}, "values": {"electron_mass_mₑ": "over 50", "electron_masses_by_direction_mₑ": {"along b": 42, "at 3° from a": 46, "at 3° from the normal to the ab plane": "over 50"}, "electron_density_of_states_mass_mₑ": 20, "effective_density_of_conduction_states_at_300_K_per_cm3": 2.3e+21, "conduction_bottom_at": "near k = (0.24, 1, −0.11)", "distance_to_the_next_conduction_band_eV": 0.07, "hole_mass_mₑ": 0.83, "hole_masses_by_direction_mₑ": {"at 7° from [101]": 0.56, "along b": 0.99, "at 9° from [10−1]": 1.2}, "hole_density_of_states_mass_mₑ": 0.92, "effective_density_of_valence_states_at_300_K_per_cm3": 2.2e+19, "valence_top_at": "zone-boundary point k = (0, 0, 0.5)", "distance_to_the_next_valence_band_eV": 0.42}, "ground_state": {"method": "r²SCAN+rVV10", "program": "dft", "energy_above_hull_meV_per_atom": 33, "magnetic_order": "none"}, "notes_on_the_results": {"notes": ["Electrons, whose edge lies at a point near k = (0.24, 1, −0.11): 41.7 mₑ along b, 46.1 at 3° from a and 190 at 3° from the normal to the ab plane, with a harmonic mean of 59. Their density-of-states mass, with all bands and valleys, is 20.2 mₑ. At the edge's own wavevector, the next band lies 0.11 eV higher. Among the states within 0.1 eV of the edge, that vertical distance falls to about 0.07 eV.", "HSE06 puts the conduction bottom at zone-boundary point k = (0.5, 0.5, −0.5), so the electrons' masses may differ from these."], "on_the_method": {"known_error": "We have no test on bands as narrow as its electrons', whose masses depend strongly on the functional, and whose real carriers often hop as small polarons."}}, "run_times": {"this_property": ["r²SCAN+rVV10 single point with band energies, 6 runs (12 atoms, 63 k-points): from 9 s (bands at 5 k-points) to 67 s (bands at 320 k-points) on 16 vCPUs (Intel Xeon), summing to 4.2 min.", "r²SCAN+rVV10 single point with band energies (12 atoms, 63 k-points, bands at 1 k-point): 40 s on 4 vCPUs (Intel Xeon).", "BoltzTraP2, band interpolation and Boltzmann transport (12 atoms, 9 bands, 555 irreducible k-points): 30 s on 4 vCPUs (AMD EPYC).", "Together these used 72 vCPU-minutes."]}}